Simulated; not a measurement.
{"formula": "AuGeAs", "space_group": "C2", "property": "piezoelectric response", "method": {"name": "r²SCAN, from the Berry phases and stresses of strained cells, the Born charges and the vibrations at Γ, at 0 K", "program": "dft", "known_error": "In our tests of r²SCAN on three crystals like wurtzite, d₃₃ was 2 to 20% from the measured one, and a soft crystal's coefficients, or those whose electrons' and atoms' parts largely cancel, can be much further off."}, "notes": ["The coefficients are the independent ones of one domain, in Voigt's notation, with x along a and y in the plane of a and b. e is for a held strain, and d for a free crystal. Both change sign in the inverted crystal.", "The values leave out spin–orbit coupling."], "caution": "Some of these results are doubtful; see the notes after them.", "values": {"largest_longitudinal_e_C_per_m2": 0.32, "largest_longitudinal_d_pC_per_N": 3.7, "largest_shear_d_pC_per_N": 9.9, "size_of_hydrostatic_d_pC_per_N": 0.7, "largest_longitudinal_g_mV_m_per_N": 13.5, "largest_thickness_coupling_k2_percent": 0.2, "largest_shear_thickness_coupling_k2_percent": 0.6, "largest_clamped_film_e31f_C_per_m2": 0.34, "largest_harvesting_figure_GPa": 0.41, "e_C_per_m2": {"e14": -0.08, "e16": 0.11, "e21": 0.03, "e22": 0.11, "e23": 0.04, "e25": -0.15, "e34": 0.17, "e36": -0.22}, "d_pC_per_N": {"d14": -0.4, "d16": 4.8, "d21": -0.5, "d22": 0.9, "d23": -1.0, "d25": -3.4, "d34": 0.9, "d36": -9.5}, "elastic_constants_GPa": {"C11": 79.9, "C12": 52.7, "C13": 67.9, "C22": 208, "C23": 65.1, "C33": 152, "C44": 64.2, "C55": 61.6, "C66": 22.2, "C15": -26.7, "C25": -5.0, "C35": -49.8, "C46": -11.7}}, "structure": {"cell": {"a": 7.51, "b": 6.267, "c": 6.338, "beta": 118.85}, "sites": [["Au", "4c", 0.2486, 0, 0.2468], ["Ge", "4c", 0.1858, 0.3693, 0.0791], ["As", "4c", 0.1853, 0.1255, 0.5851]], "relaxed_in": "r²SCAN", "starting_structure": "a calculated one from the Materials Project"}, "ground_state": {"method": "r²SCAN", "program": "dft", "energy_above_hull_meV_per_atom": 36, "magnetic_order": "none"}, "notes_on_the_results": {"notes": ["The longitudinal e is largest in size along (x, y, z) = (−0.51, 0.62, 0.59), at +0.32 C/m². Of that, +0.09 comes from the electrons with the atoms held, and +0.23 from the atoms' shifts.", "A plate's most nearly longitudinal thickness vibration has a coupling k² of up to 0.2%, with the plate's normal along (x, y, z) = (−0.64, −0.64, 0.43). Along it, the static permittivity with the cell held is 31.1, and the stiffness against stretching is 178 GPa. A shear thickness vibration's k² is up to 0.6%, with the normal along (x, y, z) = (−0.87, 0.00, 0.50). Its motion is along (x, y, z) = (0.00, 1.00, 0.00), with an e of 0.26 C/m² in size and a stiffness at zero field of 42.7 GPa. The static permittivity along that normal is 27.5.", "In a film that its substrate holds in the plane, the transverse coefficient e₃₁,f, which is the charge on its faces for a stretch in the plane, is up to 0.34 C/m² in size, with the film's normal along (x, y, z) = (−0.52, −0.52, 0.68). With that normal, e₃₁,f is +0.34 C/m² for a stretch along (x, y, z) = (−0.55, 0.81, 0.20), against +0.09 for one across that. Of the +0.34, −0.08 comes from the electrons with the atoms held, and +0.42 from the atoms' shifts. The harvesting figure e₃₁,f²/ε is up to 0.41 GPa, with the normal along (x, y, z) = (−0.59, 0.48, 0.65), where the film's relative permittivity is 31.4.", "In size, the largest longitudinal d is 3.7 pC/N, along (x, y, z) = (−0.63, −0.63, 0.47). The largest voltage coefficient g of a plate with electrodes on its faces, which is d over the free crystal's permittivity, both along its normal, is 13.5 mV m/N, along (x, y, z) = (−0.71, 0.57, 0.42). The largest shear coefficient of any cut is 9.9 pC/N in size, with the field along (x, y, z) = (−0.19, 0.00, 0.98), and the shear in the plane normal to the field. The hydrostatic coefficient, which is the polarisation that an equal pressure on all sides gives, is 0.7 pC/N in size. For a field along the polar axis, in whichever sense gives the larger result, the least of the three principal strain coefficients is −0.9 pC/N.", "A run warned that its k-mesh is coarse for the Berry phase, since the states at two neighbouring points overlap by only 0.46. So e and the figures that follow from it may be off, by an amount that we haven't tested.", "The remaining notes are on the crystal's structure and ground state.", "The crystal lies 36 meV per atom above another structure of this formula, one from our own calculations in space group Cc.", "In r²SCAN, a gap as narrow as this crystal's is often half the real one, or less."]}, "run_times": {"this_property": ["r²SCAN DFPT Γ-point phonons, permittivity and Born charges with their ground state (6 atoms, 300 k-points, 1,690-point k-mesh for the density and further k-points of its own for the field's response): 3.8 min on 16 vCPUs (AMD EPYC).", "r²SCAN single point with Berry-phase polarisation, 5 runs (6 atoms, 567 k-points): 31 to 36 s each on 4 vCPUs (AMD EPYC), summing to 2.8 min.", "r²SCAN single point with Berry-phase polarisation, 4 runs (6 atoms, 567 k-points): 19 to 22 s each on 16 vCPUs (AMD EPYC), summing to 82 s.", "Together these used 94 vCPU-minutes."]}}